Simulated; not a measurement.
{"series": "Responses to fields and strains: Hf0.25Zr0.75O2 with 2 X on cation sites, in a cell of 32 formula units, stress-free", "what_changes": "the element X", "about": "These values are gathered from the members' own records, and the series may have further members that aren't given here. A pair of members is compared in the methods that have both. The methods disagree on it if two put it in opposite orders, each by more than any stated margin, and it's otherwise too close to tell if one is within that margin. Signs are counted likewise. A percentage is null where the mean size is within the margin. Agreement between methods doesn't show that they're right.", "quantities": [{"quantity": "the polar phase's mean static permittivity", "methods_and_checks": ["DFT, for one domain at 0 K, from structures that the learned potential PET-MAD proposed. Each functional has its own relaxations. Against measurements, the static permittivity of stress-free cells in r²SCAN+rVV10 had errors of −31 to +145% (8 values) in HfO2 and its alloys and −11 to +27% (6 values) in ZrO2 and its alloys."], "members": [{"member": "Si", "note": "In HSE06 the polar cell lies 25% of the way from the pure phase to the tetragonal phase, so its piezoelectric constants can be far from an undistorted one's. Of two searches for the stress-free polar phase, before any neutral vacancy was added, the less distorted cell was kept, which lay 21% of the way to another phase or variant. The other, at 35%, was 6 meV per formula unit lower in r²SCAN+rVV10.", "r²SCAN+rVV10": 27.5, "r²SCAN": 28.7, "PBEsol": 28.7, "LDA": 27.4, "HSE06": 27.8}, {"member": "Ge", "r²SCAN+rVV10": 25.7, "r²SCAN": 27.0, "PBEsol": 26.8, "LDA": 24.9, "HSE06": 26.2}, {"member": "Ce", "r²SCAN+rVV10": 25.2, "r²SCAN": 26.1, "PBEsol": 26.7, "LDA": 25.0, "HSE06": 25.0}, {"member": "Ti", "r²SCAN+rVV10": 26.5, "r²SCAN": 27.5, "PBEsol": 27.9, "LDA": 25.6, "HSE06": 26.1}], "agreement": {"margin": 0.3, "all methods": {"on_each_member's_sign": {"agree": 4, "disagree": 0}, "on_each_pair's_order": {"agree": 4, "disagree": 0, "too_close_to_tell": 2}}, "r²SCAN against r²SCAN+rVV10": {"on_each_member's_sign": {"agree": 4, "disagree": 0}, "on_each_pair's_order": {"agree": 6, "disagree": 0}, "mean_difference": 1.1, "mean_absolute_difference_as_percent_of_the_mean_size": 4.2, "mean_absolute_difference_in_changes_between_members_as_percent_of_their_mean_size": 18.2}, "PBEsol against r²SCAN+rVV10": {"on_each_member's_sign": {"agree": 4, "disagree": 0}, "on_each_pair's_order": {"agree": 5, "disagree": 0, "too_close_to_tell": 1}, "mean_difference": 1.3, "mean_absolute_difference_as_percent_of_the_mean_size": 5.0, "mean_absolute_difference_in_changes_between_members_as_percent_of_their_mean_size": 18.2}, "LDA against r²SCAN+rVV10": {"on_each_member's_sign": {"agree": 4, "disagree": 0}, "on_each_pair's_order": {"agree": 5, "disagree": 0, "too_close_to_tell": 1}, "mean_difference": -0.5, "mean_absolute_difference_as_percent_of_the_mean_size": 1.9, "mean_absolute_difference_in_changes_between_members_as_percent_of_their_mean_size": 39.0}, "HSE06 against r²SCAN+rVV10": {"on_each_member's_sign": {"agree": 4, "disagree": 0}, "on_each_pair's_order": {"agree": 5, "disagree": 0, "too_close_to_tell": 1}, "mean_difference": 0.05, "mean_absolute_difference_as_percent_of_the_mean_size": 1.3, "mean_absolute_difference_in_changes_between_members_as_percent_of_their_mean_size": 41.6}}}, {"quantity": "the polar phase's e33, in C/m²", "methods_and_checks": ["DFT, for one domain at 0 K, from structures that the learned potential PET-MAD proposed. Each functional has its own relaxations. Signs are for an axis along the polarisation, as counted from the fluorite structure. This quantity wasn't checked against measurements in HfO2 or ZrO2."], "members": [{"member": "Si", "note": "In HSE06 the polar cell lies 25% of the way from the pure phase to the tetragonal phase, so its piezoelectric constants can be far from an undistorted one's. Of two searches for the stress-free polar phase, before any neutral vacancy was added, the less distorted cell was kept, which lay 21% of the way to another phase or variant. The other, at 35%, was 6 meV per formula unit lower in r²SCAN+rVV10.", "r²SCAN+rVV10": -2.08, "r²SCAN": -2.12, "PBEsol": -1.97, "LDA": -2.06, "HSE06": -2.28}, {"member": "Ge", "r²SCAN+rVV10": -1.84, "r²SCAN": -1.77, "PBEsol": -1.71, "LDA": -1.85, "HSE06": -1.8}, {"member": "Ce", "r²SCAN+rVV10": -1.71, "r²SCAN": -1.52, "PBEsol": -1.59, "LDA": -1.82, "HSE06": -1.45}, {"member": "Ti", "r²SCAN+rVV10": -1.95, "r²SCAN": -1.95, "PBEsol": -1.79, "LDA": -1.8, "HSE06": -1.73}], "agreement": {"margin": 0.015, "all methods": {"on_each_member's_sign": {"agree": 4, "disagree": 0}, "on_each_pair's_order": {"agree": 4, "disagree": 2}}, "r²SCAN against r²SCAN+rVV10": {"on_each_member's_sign": {"agree": 4, "disagree": 0}, "on_each_pair's_order": {"agree": 6, "disagree": 0}, "mean_difference": 0.055, "mean_absolute_difference_as_percent_of_the_mean_size": 4.0, "mean_absolute_difference_in_changes_between_members_as_percent_of_their_mean_size": 62.3}, "PBEsol against r²SCAN+rVV10": {"on_each_member's_sign": {"agree": 4, "disagree": 0}, "on_each_pair's_order": {"agree": 6, "disagree": 0}, "mean_difference": 0.13, "mean_absolute_difference_as_percent_of_the_mean_size": 6.9, "mean_absolute_difference_in_changes_between_members_as_percent_of_their_mean_size": 13.1}, "LDA against r²SCAN+rVV10": {"on_each_member's_sign": {"agree": 4, "disagree": 0}, "on_each_pair's_order": {"agree": 4, "disagree": 2}, "mean_difference": 0.0125, "mean_absolute_difference_as_percent_of_the_mean_size": 3.8, "mean_absolute_difference_in_changes_between_members_as_percent_of_their_mean_size": 66.4}, "HSE06 against r²SCAN+rVV10": {"on_each_member's_sign": {"agree": 4, "disagree": 0}, "on_each_pair's_order": {"agree": 5, "disagree": 1}, "mean_difference": 0.08, "mean_absolute_difference_as_percent_of_the_mean_size": 9.5, "mean_absolute_difference_in_changes_between_members_as_percent_of_their_mean_size": 127.9}}}, {"quantity": "the polar phase's d33 with its plane clamped, in pm/V", "methods_and_checks": ["DFT, for one domain at 0 K, from structures that the learned potential PET-MAD proposed. Each functional has its own relaxations. Signs are for an axis along the polarisation, as counted from the fluorite structure. This quantity wasn't checked against measurements in HfO2 or ZrO2."], "members": [{"member": "Si", "note": "In HSE06 the polar cell lies 25% of the way from the pure phase to the tetragonal phase, so its piezoelectric constants can be far from an undistorted one's. Of two searches for the stress-free polar phase, before any neutral vacancy was added, the less distorted cell was kept, which lay 21% of the way to another phase or variant. The other, at 35%, was 6 meV per formula unit lower in r²SCAN+rVV10. The polar phase's softest strain has a modulus of 46 GPa in r²SCAN+rVV10, 35 GPa in r²SCAN, 44 GPa in PBEsol, 55 GPa in LDA and 25 GPa in HSE06, so the constants d that involve it are uncertain.", "r²SCAN+rVV10": -5.51, "r²SCAN": -5.76, "PBEsol": -5.41, "LDA": -5.39, "HSE06": -6.25}, {"member": "Ge", "r²SCAN+rVV10": -4.76, "r²SCAN": -4.62, "PBEsol": -4.61, "LDA": -4.79, "HSE06": -4.62}, {"member": "Ce", "r²SCAN+rVV10": -4.62, "r²SCAN": -4.05, "PBEsol": -4.44, "LDA": -4.92, "HSE06": -3.69}, {"member": "Ti", "r²SCAN+rVV10": -5.28, "r²SCAN": -5.34, "PBEsol": -5.0, "LDA": -4.8, "HSE06": -4.55}], "agreement": {"margin": 0.05, "all methods": {"on_each_member's_sign": {"agree": 4, "disagree": 0}, "on_each_pair's_order": {"agree": 3, "disagree": 3}}, "r²SCAN against r²SCAN+rVV10": {"on_each_member's_sign": {"agree": 4, "disagree": 0}, "on_each_pair's_order": {"agree": 6, "disagree": 0}, "mean_difference": 0.1, "mean_absolute_difference_as_percent_of_the_mean_size": 5.1, "mean_absolute_difference_in_changes_between_members_as_percent_of_their_mean_size": 83.4}, "PBEsol against r²SCAN+rVV10": {"on_each_member's_sign": {"agree": 4, "disagree": 0}, "on_each_pair's_order": {"agree": 6, "disagree": 0}, "mean_difference": 0.177, "mean_absolute_difference_as_percent_of_the_mean_size": 3.5, "mean_absolute_difference_in_changes_between_members_as_percent_of_their_mean_size": 17.9}, "LDA against r²SCAN+rVV10": {"on_each_member's_sign": {"agree": 4, "disagree": 0}, "on_each_pair's_order": {"agree": 3, "disagree": 2, "too_close_to_tell": 1}, "mean_difference": 0.0675, "mean_absolute_difference_as_percent_of_the_mean_size": 4.6, "mean_absolute_difference_in_changes_between_members_as_percent_of_their_mean_size": 78.1}, "HSE06 against r²SCAN+rVV10": {"on_each_member's_sign": {"agree": 4, "disagree": 0}, "on_each_pair's_order": {"agree": 5, "disagree": 1}, "mean_difference": 0.265, "mean_absolute_difference_as_percent_of_the_mean_size": 12.6, "mean_absolute_difference_in_changes_between_members_as_percent_of_their_mean_size": 175.5}}}, {"quantity": "the tetragonal phase's mean static permittivity", "methods_and_checks": ["DFT, for one domain at 0 K, from structures that the learned potential PET-MAD proposed. Each functional has its own relaxations. Against measurements, the static permittivity of stress-free cells in r²SCAN+rVV10 had errors of −31 to +145% (8 values) in HfO2 and its alloys and −11 to +27% (6 values) in ZrO2 and its alloys."], "members": [{"member": "Si", "note": "In r²SCAN+rVV10, r²SCAN, PBEsol and HSE06 the tetragonal cell has distorted with the cell's own period, and only 50 to 70% of the Hf and Zr that could have eight bonds keep them. That can halve its permittivity. The other methods are in a less distorted form.", "r²SCAN+rVV10": 46.8, "r²SCAN": 38.0, "PBEsol": 49.5, "LDA": 40.8, "HSE06": 48.6}, {"member": "Ge", "note": "Its own record lists a doubt. In r²SCAN+rVV10 the tetragonal cell would deform if it were wholly free, so its permittivity is only that of a held cell. The other methods weren't tested for that.", "PBEsol": 45.4, "LDA": 35.0, "HSE06": 52.0}, {"member": "Ce", "r²SCAN+rVV10": 52.4, "r²SCAN": 65.1, "PBEsol": 54.4, "LDA": 41.1, "HSE06": 57.1}, {"member": "Ti", "note": "Its own record lists a doubt. In r²SCAN+rVV10 the tetragonal cell would deform if it were wholly free, so its permittivity is only that of a held cell. The other methods weren't tested for that.", "PBEsol": 60.5, "LDA": 45.6, "HSE06": 58.9}]}, {"quantity": "the monoclinic phase's mean static permittivity", "methods_and_checks": ["DFT, for one domain at 0 K, from structures that the learned potential PET-MAD proposed. Each functional has its own relaxations. Against measurements, the static permittivity of stress-free cells in r²SCAN+rVV10 had errors of −31 to +145% (8 values) in HfO2 and its alloys and −11 to +27% (6 values) in ZrO2 and its alloys."], "members": [{"member": "Si", "r²SCAN+rVV10": 18.2, "r²SCAN": 18.6, "PBEsol": 19.1, "LDA": 18.1, "HSE06": 18.0}, {"member": "Ge", "r²SCAN+rVV10": 19.2, "r²SCAN": 19.8, "PBEsol": 20.0, "LDA": 18.9, "HSE06": 19.0}, {"member": "Ce", "r²SCAN+rVV10": 20.1, "r²SCAN": 20.4, "PBEsol": 20.9, "LDA": 19.8, "HSE06": 19.5}, {"member": "Ti", "r²SCAN+rVV10": 20.5, "r²SCAN": 20.8, "PBEsol": 21.2, "LDA": 20.1, "HSE06": 20.3}], "agreement": {"margin": 0.2, "all methods": {"on_each_member's_sign": {"agree": 4, "disagree": 0}, "on_each_pair's_order": {"agree": 6, "disagree": 0}}, "r²SCAN against r²SCAN+rVV10": {"on_each_member's_sign": {"agree": 4, "disagree": 0}, "on_each_pair's_order": {"agree": 6, "disagree": 0}, "mean_difference": 0.4, "mean_absolute_difference_as_percent_of_the_mean_size": 2.1, "mean_absolute_difference_in_changes_between_members_as_percent_of_their_mean_size": 12.8}, "PBEsol against r²SCAN+rVV10": {"on_each_member's_sign": {"agree": 4, "disagree": 0}, "on_each_pair's_order": {"agree": 6, "disagree": 0}, "mean_difference": 0.8, "mean_absolute_difference_as_percent_of_the_mean_size": 4.1, "mean_absolute_difference_in_changes_between_members_as_percent_of_their_mean_size": 7.7}, "LDA against r²SCAN+rVV10": {"on_each_member's_sign": {"agree": 4, "disagree": 0}, "on_each_pair's_order": {"agree": 6, "disagree": 0}, "mean_difference": -0.275, "mean_absolute_difference_as_percent_of_the_mean_size": 1.4, "mean_absolute_difference_in_changes_between_members_as_percent_of_their_mean_size": 11.5}, "HSE06 against r²SCAN+rVV10": {"on_each_member's_sign": {"agree": 4, "disagree": 0}, "on_each_pair's_order": {"agree": 6, "disagree": 0}, "mean_difference": -0.3, "mean_absolute_difference_as_percent_of_the_mean_size": 1.5, "mean_absolute_difference_in_changes_between_members_as_percent_of_their_mean_size": 15.4}}}]}